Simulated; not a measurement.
{"formula": "Ba3Ta6Si4O26", "space_group": "P-62m", "property": "electronic permittivity and Born charges", "method": {"name": "HSE06 perturbation theory, with the ions held, on the structure from r²SCAN", "program": "dft", "known_error": "In our tests of HSE06 on 19 crystals without moments, the electronic permittivity was typically 2% from the measured one, and at worst 35% too low."}, "notes": ["Those differ slightly, which adds to the error of any difference between the runs, and can by itself fail a check.", "The indices and the reflectance, at normal incidence, hold well below the gap and above the vibrations, and the polarisability is by Clausius and Mossotti's relation. A single permittivity is a mean over directions, and the single index and the reflectance follow from the mean electronic permittivity. The principal indices are listed lowest first, and the birefringence is their spread.", "Tensors have x along a and y in the plane of a and b, and a Born tensor is that of the atom at its site's listed position, with a row for each direction of the field. An element's sites are numbered in the structure's order.", "The structure's stability wasn't tested in HSE06.", "The values leave out spin–orbit coupling.", "The remaining notes are on the crystal's structure and ground state.", "In a wide-gap oxide of Ti, V, Nb, Ta, Mo or W, the gap in r²SCAN is typically 0 to 15% below the measured edge of absorption, by our tests."], "caution": "Some of these results are doubtful; see the notes after them.", "values": {"electronic_permittivity": 3.62, "refractive_index": 1.9, "principal_refractive_indices": [1.861, 1.861, 1.981], "birefringence": 0.12, "reflectance_below_the_gap": 0.097, "electronic_polarisability_Å3_per_formula_unit": 60.8, "electronic_permittivity_tensor": [[3.46, 0, 0], [0, 3.46, 0], [0, 0, 3.92]], "born_charges_e": [{"site": "Ba", "mean": 2.72, "tensor": [[3.31, 0, 0], [0, 2.39, 0], [0, 0, 2.46]]}, {"site": "Ta", "mean": 7.23, "tensor": [[6.96, 0, 0.59], [0, 6.0, 0], [-0.81, 0, 8.72]]}, {"site": "Si", "mean": 3.89, "tensor": [[4.07, 0.37, 0], [-0.37, 4.07, 0], [0, 0, 3.53]]}, {"site": "O1", "mean": -2.02, "tensor": [[-1.29, -0.11, 0], [0.11, -1.29, 0], [0, 0, -3.47]]}, {"site": "O2", "mean": -3.01, "tensor": [[-1.34, 0, 0], [0, -1.49, 0], [0, 0, -6.19]]}, {"site": "O3", "mean": -3.06, "tensor": [[-1.21, 0, 0], [0, -0.98, 0], [0, 0, -7.01]]}, {"site": "O4", "mean": -2.58, "tensor": [[-1.49, 0, 0.22], [0, -4.85, 0], [0.15, 0, -1.41]]}, {"site": "O5", "mean": -2.45, "tensor": [[-3.91, 0.53, -0.08], [0.9, -1.86, -0.08], [-0.2, 0.01, -1.57]]}]}, "structure": {"cell": {"a": 9.034, "c": 7.737}, "sites": [["Ba", "3f", 0.3972, 0, 0], ["Ta", "6i", 0.7618, 0, 0.256], ["Si", "4h", "1/3", "2/3", 0.2933], ["O", "2d", "1/3", "2/3", 0.5], ["O", "3f", 0.773, 0, 0], ["O", "3g", 0.7197, 0, 0.5], ["O", "6i", 0.1786, 0, 0.2676], ["O", "12l", 0.1826, 0.6948, 0.2151]], "relaxed_in": "r²SCAN", "starting_structure": "a measured one from the Crystallography Open Database"}, "ground_state": {"method": "r²SCAN", "program": "dft", "energy_above_hull_meV_per_atom": 0, "magnetic_order": "none"}, "notes_on_the_results": {"notes": ["The field's k-mesh was a little too coarse. So HSE06's response is corrected by two thirds of the change that r²SCAN shows from that mesh to a converged one, since HSE06's electronic permittivity changed by about that share in our tests. Uncorrected, the mean electronic permittivity is 3.59."]}, "run_times": {"this_property": ["HSE06 single point (39 atoms, 2×2×2 k-mesh): 26 s on 16 vCPUs (AMD EPYC).", "HSE06 DFPT permittivity and Born charges with their ground state (39 atoms, 2×2×2 k-mesh): 7.8 min on 32 vCPUs (AMD EPYC).", "r²SCAN DFPT permittivity and Born charges with their ground state (39 atoms, 2×2×2 k-mesh): 1.8 min on 16 vCPUs (AMD EPYC).", "r²SCAN DFPT permittivity and Born charges with their ground state (39 atoms, 3×3×3 k-mesh, further k-points of its own for the field's response): 53 s on 16 vCPUs (AMD EPYC).", "Together these used 5.0 vCPU-hours."]}}